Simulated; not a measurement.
{"title": "Selective deposition: a molecule's loss from a full layer of Hacac [acetylacetone (enol)] on amorphous Al₂O₃ with 7.2 OH per nm², by H₂ [hydrogen]", "notation": "A star marks what is bound to the surface. Where an atom or a bond is called the face's, it may be the layer's.", "scope": "Only a few sorts of loss were searched, and “the by-product” is whatever leaves the layer. No other isomer of what leaves was searched.", "series": [{"series": "Selective deposition: a molecule's loss from a layer of Hacac [acetylacetone (enol)] on each surface, by H₂ [hydrogen]", "what_changes": "the surface"}, {"series": "Selective deposition: a molecule's loss from a layer of each inhibitor on amorphous Al₂O₃ with 7.2 OH per nm², by H₂ [hydrogen]", "what_changes": "the inhibitor"}, {"series": "Selective deposition: a molecule's loss from a layer of Hacac [acetylacetone (enol)] on amorphous Al₂O₃ with 7.2 OH per nm², by each co-reactant", "what_changes": "the co-reactant"}], "method": {"slab": "The slab was cut from a glass that the learned potential PET-MAD-S 1.6 quenched from the melt, and that r²SCAN+rVV10 relaxed to zero stress. Its lower part is held, and carries three split water molecules. That potential placed the water, and annealed the slab, and r²SCAN+rVV10 then chose among several forms. It carries a layer of C₅H₇O₂ from Hacac, held by O–Al bonds, in place of some of the face's OH (Hacac + OH* → C₅H₇O₂* + H₂O), with 4 in the cell, or 3.6 per nm². Learned potentials proposed that packing, and it's full by our own criterion. For each sort of loss up to three molecules were tried, from the half that the potential finds better held (or the nearest pairs, for a disulfide), and the easiest is given. A weaker one may go sooner, and the last ones later. For this record DFT relaxed all but the 52 held atoms of the slab's 159 (Al₃₆C₂₀H₃₈O₆₅), in a periodic cell of 10.36 by 10.70 Å at 90° (1.11 nm²) that is 30 Å high.", "dft": "Plane-wave PAW DFT, with a cutoff of 540 eV (around which the plane waves fade out), the Γ point alone, Gaussian smearing of 0.01 eV and a dipole correction. Each gas is one molecule in a box, at the same cutoff. Structures were converged on r²SCAN+rVV10's own forces, to 0.03 eV/Å unless a doubt says otherwise, by our optimiser, in which a learned potential only chooses the next point. Each energy is then a single point with a search for lower electronic states, magnetic ones included. The values in HSE06-D3(BJ), optB88-vdW, rev-vdW-DF2 and ωB97M-V are such single points on r²SCAN+rVV10's structures, and not those methods' own minima or saddles.", "search_for_poses": "The bound state is the lowest unreacted one that the searches for reactions met, so only places near the reacting sites were tried.", "search_for_reactions": "The sorts of reaction were chosen by rule, from the molecule's groups and the face's sites. Each was searched with the potential PET-MAD (PET-MAD-S 1.6, learned from r²SCAN without spin), with D3(BJ) added, from many docked starts at a few sites of each kind, by climbing from half-made bonds and by driving them. DFT followed the likeliest paths of the likeliest sorts, going by their tops and by how firmly their products are held. A product is its own path's, and a lower one may lie at another site. A saddle has a negative curvature in DFT, and was followed down on both sides. No barrier was searched for between the gas, the bound state and a path's own start. A lower path, or another reaction altogether, may exist.", "warnings": "The optimiser's points go through the program's interface for dynamics, which can warn of a trajectory's energy whenever the search jumps to an unrelated structure. A real change of electronic state at a given structure shows against its single point, and is then listed as a doubt.", "states": "All of these are r²SCAN+rVV10's, unless a key names another method. An atom's number is its place in the cell, and a bonded neighbour is any atom within about 1.3 times the sum of the covalent radii, which at a saddle can be a mere contact. Energies count from the surface before the step, with any arriving gas far away. An imaginary wavenumber is from DFT's curvature along a direction that the optimiser's model gave, so its size is a lower limit. A slab's gap and edges are those of the whole thin slab at its k-points, surface states and underside included, so they aren't the material's own. Where a molecule has no bound empty level, its LUMO is a state of its box. The dipole is the whole cell's, and is positive where its positive end is on top. Lists of vibrations hold the other atoms still, and so can give a smaller imaginary one. Positions are those of the molecule and the atoms that hold it, with the vacuum along +z."}, "known_errors": ["This method's transition states missed our check against measurements: r²SCAN+rVV10 put 18 of 19, mostly of small molecules on silicon and metals, lower against the gas than experiments do, and was off by 0.38 eV on average (76% of their mean size, or 3.7 decades in a rate at 250 °C), and rev-vdW-DF2 by 0.30 eV (59%). A second check judged r²SCAN+rVV10's mean errors by pass marks that we fixed beforehand. Its measurements are mostly of small molecules, and its desorptions mostly of weakly bound ones, near 200 K. The 55 free-energy barriers to desorption from metals were 22% off, mostly too high, which passes, but is no better than guessing one value for all (rev-vdW-DF2 was 30% off, mostly too low, and misses). Without Au and Ag r²SCAN+rVV10's error is 32%, which would miss. The 31 on bare oxides and graphite were 18% off, which passes (rev-vdW-DF2 was 29% off, and misses). The 20 prefactors of desorption were 1.5 decades off, mostly too high, which only just passes, but is no better than guessing one value for all. The 16 free-energy barriers to a first reaction on metals were 26% off, mostly too low, which misses (rev-vdW-DF2 was 26% off, mostly too low, and misses). The 14 free-energy barriers to a layer's decomposition on metals were 51% off, mostly too high, which misses, and is no better than guessing one value for all (rev-vdW-DF2 was 50% off, and misses). The worst was four times too high, in a perfect layer that left its fragments no free site, and 3 more layers gave no value. The 10 chances that a precursor reacts at a collision were 4.2 decades off, too high in 8, which misses, and is no better than guessing one value for all (rev-vdW-DF2 was 4.0 decades off, too high in 8, and misses). About half of those references are our estimates from the dose that saturates a face, whereas the calculation is for its best site. The 12 chances that H₂ or CH₄ reacts at a collision with a metal were 1.6 decades off, too high in 12, which passes (rev-vdW-DF2 was 1.0 decades off, too high in 10, and passes). The 43 full layers' densities were 27% off, which misses. On metals the outcome was right for 42 of 43 molecules that react on heating, and 18 of 27 that leave whole, which misses. Another 5 of its slowest cases hadn't ended. No rate was checked for a precursor of Mo, Ru or Hf, on a native oxide, or for any precursor on a layer.", "Outside the rates, energies are electronic ones, extrapolated to no smearing, with no zero-point, thermal or entropy terms and no spin–orbit coupling. They hold for this slab and coverage, and the slab's size wasn't varied for this case.", "The layer is one small, perfect patch, and its neighbours' rearranging adds noise to every energy. A molecule beside a gap, a step or an earlier loss may go much sooner. One that has made further bonds to the face or to its neighbours, which this layer leaves out, may go much later.", "These are calculated steps on ideal slabs, and no forecast of whether or where a film grows, even where the methods agree. A rule that we built on such steps called 22 of 50 published cases of selective deposition rightly (44%), where always saying “no selectivity” gets 25.", "The Al₂O₃ slab isn't in its lowest form. The values here count from the slab as it was prepared, unless they say otherwise."], "doubts": ["This is one patch of 1.1 nm² of one glass, whose sites differ from each other and from other patches'.", "Some of these results are doubtful; see the notes after them."], "binding": {"value": {"quantity": "adsorption energy, which is negative where it binds. With its sign turned it's the barrier to desorption, if none lies in the way of adsorption", "eV": {"r²SCAN+rVV10": -0.14, "HSE06-D3(BJ)": -0.15, "optB88-vdW": -0.18, "rev-vdW-DF2": -0.14, "ωB97M-V": -0.16}, "agreement": "The slab's 5 methods with dispersion agree on the sign, and span 0.04 eV, or 29% of r²SCAN+rVV10's value."}, "held_by": "no bond or hydrogen bond, going by distances", "shortest_distances_Å": {"its H to the face's H": 2.0}, "states": {"the surface alone": {"bonded_neighbours_Å": {"H100": "O99 0.96"}, "bader_charges_e": {"H100": 0.6}, "gap_eV": {"r²SCAN+rVV10": 2.84, "HSE06-D3(BJ)": 3.71}, "band_edges_from_the_vacuum_eV": {"r²SCAN+rVV10": {"highest_filled": -4.69, "lowest_empty": -1.85}, "HSE06-D3(BJ)": {"highest_filled": -5.14, "lowest_empty": -1.42}}, "dipole_e_Å": 0.87}, "the free molecule": {"bonded_neighbours_Å": {"H160": "H161 0.74", "H161": "H160 0.74"}, "bader_charges_e": {"H160": 0.0, "H161": 0.0}, "homo_lumo_gap_eV": {"r²SCAN+rVV10": 10.91, "HSE06-D3(BJ)": 11.49}}, "the bound molecule": {"bonded_neighbours_Å": {"H100": "O99 0.96", "H160": "H161 0.75", "H161": "H160 0.75"}, "bader_charges_e": {"H100": 0.61, "H160": -0.02, "H161": 0.02, "sum over the atoms from the gas": 0.0}, "gap_eV": {"r²SCAN+rVV10": 2.85, "HSE06-D3(BJ)": 3.73}, "dipole_e_Å": 0.87}}, "vibrations": {"method": "r²SCAN+rVV10, harmonic, with imaginary wavenumbers written as negative", "moving_atoms": "H2", "zero_point_energy_less_the_reactants_eV": 0.08, "wavenumbers_per_cm": [4308, 552, 359, 282, 152, 113]}, "positions_Å": "O99 7.38 1.62 16.18; H100 6.70 1.77 16.83; H160 5.74 2.79 18.26; H161 5.22 2.25 18.22"}, "reactions": [{"sort": "the group's replacement by the co-reactant", "equation": "C₅H₇O₂* + H₂ → Hacac + H*", "reacting_bonds": {"where_the_path's_search_began": "at an Al atom bonded to six O, for the first molecule that was tried", "bonds_to_form": ["H161–O134", "H160–Al88"], "bonds_to_break": ["H160–H161"], "bonds_free_to_break_or_stay": ["O134–Al88", "O138–Al87", "O138–Al88"]}, "outcome": "One saddle was found on the path.", "values": [{"quantity": "barrier, from the bound molecule to the highest saddle", "eV": {"r²SCAN+rVV10": 1.77, "HSE06-D3(BJ)": 1.73, "optB88-vdW": 1.82, "rev-vdW-DF2": 1.75, "ωB97M-V": 1.78}, "agreement": "The slab's 5 methods with dispersion span 0.09 eV, or 5% of r²SCAN+rVV10's value."}, {"quantity": "energy of the highest saddle, from the reactants apart", "eV": {"r²SCAN+rVV10": 1.63, "HSE06-D3(BJ)": 1.57, "optB88-vdW": 1.64, "rev-vdW-DF2": 1.61, "ωB97M-V": 1.61}, "agreement": "The slab's 5 methods with dispersion agree on the sign, and span 0.07 eV, or 4% of r²SCAN+rVV10's value."}, {"quantity": "reaction energy with all the products on the surface, from the reactants apart", "eV": {"r²SCAN+rVV10": 1.6, "HSE06-D3(BJ)": 1.56, "optB88-vdW": 1.59, "rev-vdW-DF2": 1.57, "ωB97M-V": 1.55}, "agreement": "The slab's 5 methods with dispersion agree on the sign, and span 0.05 eV, or 3% of r²SCAN+rVV10's value."}, {"quantity": "reaction energy with the by-product in the gas, from the reactants apart", "eV": {"r²SCAN+rVV10": 2.18, "HSE06-D3(BJ)": 1.83, "optB88-vdW": 2.22, "rev-vdW-DF2": 1.85, "ωB97M-V": 2.35}, "agreement": "The slab's 5 methods with dispersion agree on the sign, and span 0.52 eV, or 24% of r²SCAN+rVV10's value."}, {"quantity": "desorption energy of the by-product, which includes the surface's relaxation afterwards, with no barrier searched for", "eV": {"r²SCAN+rVV10": 0.58, "HSE06-D3(BJ)": 0.27, "optB88-vdW": 0.63, "rev-vdW-DF2": 0.28, "ωB97M-V": 0.79}, "agreement": "The slab's 5 methods with dispersion agree on the sign, and span 0.52 eV, or 90% of r²SCAN+rVV10's value."}], "states": [{"state": "the path's start", "is": "a minimum", "energy_eV": -0.09, "lengths_Å": {"H161–O134": 3.52, "H160–Al88": 4.0, "H160–H161": 0.75, "O134–Al88": 1.92, "O138–Al87": 1.94, "O138–Al88": 2.01}}, {"state": "the saddle", "is": "a saddle", "energy_eV": 1.63, "lengths_Å": {"H161–O134": 0.99, "H160–Al88": 1.62, "H160–H161": 1.71, "O134–Al88": 3.41, "O138–Al87": 1.95, "O138–Al88": 2.23}, "angles_deg": {"H160–H161–O134": 122, "Al88–O134–H161": 13, "H161–H160–Al88": 95, "O134–Al88–H160": 39, "O138–Al88–H160": 80}, "imaginary_wavenumber_per_cm": 160, "bonded_neighbours_Å": {"Al87": "O61 1.78, O50 1.91, O56 1.92, O81 1.93, O138 1.95, O70 1.95", "Al88": "H160 1.62, O89 1.80, O80 1.83, O77 1.98, O56 2.16, O138 2.23", "O134": "H161 0.99, C133 1.30", "O138": "C136 1.29, Al87 1.95, Al88 2.23", "H160": "Al88 1.62", "H161": "O134 0.99"}, "bader_charges_e": {"Al87": 2.6, "Al88": 2.55, "O134": -1.18, "O138": -1.38, "H160": -0.74, "H161": 0.63}, "gap_eV": {"r²SCAN+rVV10": 2.45, "HSE06-D3(BJ)": 3.28}, "dipole_e_Å": 0.94}, {"state": "the path's end", "is": "a minimum", "energy_eV": 1.6, "lengths_Å": {"H161–O134": 0.99, "H160–Al88": 1.61, "H160–H161": 2.18, "O134–Al88": 3.35, "O138–Al87": 1.96, "O138–Al88": 2.18}, "bonded_neighbours_Å": {"Al87": "O61 1.78, O56 1.90, O50 1.91, O81 1.94, O70 1.95, O138 1.96", "Al88": "H160 1.61, O89 1.80, O80 1.82, O77 2.01, O138 2.18, O56 2.30", "O134": "H161 0.99, C133 1.30", "O138": "C136 1.29, Al87 1.96, Al88 2.18", "H160": "Al88 1.61", "H161": "O134 0.99"}, "bader_charges_e": {"Al87": 2.6, "Al88": 2.54, "O134": -1.19, "O138": -1.39, "H160": -0.75, "H161": 0.65}, "gap_eV": {"r²SCAN+rVV10": 2.43, "HSE06-D3(BJ)": 3.27}, "dipole_e_Å": 0.94}, {"state": "the surface after the step", "is": "a minimum", "lengths_Å": {"H160–Al88": 1.76}, "bonded_neighbours_Å": {"Al87": "O61 1.79, O81 1.88, O50 1.93, O70 1.95, O56 1.96, H160 1.80", "Al88": "H160 1.76, O89 1.80, O56 1.85, O80 1.85, O77 1.90", "H160": "Al88 1.76, Al87 1.80"}, "bader_charges_e": {"Al87": 2.57, "Al88": 2.56, "H160": -0.79}, "gap_eV": {"r²SCAN+rVV10": 3.23, "HSE06-D3(BJ)": 4.09}, "band_edges_from_the_vacuum_eV": {"r²SCAN+rVV10": {"highest_filled": -4.91, "lowest_empty": -1.69}, "HSE06-D3(BJ)": {"highest_filled": -5.37, "lowest_empty": -1.28}}, "dipole_e_Å": 0.64, "other_bonds_since_the_reactants": "Al87–H160 formed"}, {"state": "the leaving gas", "is": "a molecule of C₅H₈O₂", "lengths_Å": {"H161–O134": 1.03}, "bonded_neighbours_Å": {"O134": "H161 1.03, C133 1.32", "O138": "C136 1.25", "H161": "O134 1.03"}, "bader_charges_e": {"O134": -1.2, "O138": -1.2, "H161": 0.64}, "homo_lumo_gap_eV": {"r²SCAN+rVV10": 4.08, "HSE06-D3(BJ)": 4.96}}], "vibrations_at_its_top": {"method": "r²SCAN+rVV10, harmonic, with imaginary wavenumbers written as negative", "moving_atoms": "C5H9AlO3", "zero_point_energy_less_the_reactants_eV": 0.21, "wavenumbers_per_cm": [3266, 3186, 3162, 3156, 3110, 3106, 3042, 3014, 1803, 1603, 1564, 1492, 1467, 1456, 1432, 1425, 1392, 1377, 1360, 1232, 1198, 1052, 1040, 1038, 1027, 961, 940, 927, 869, 820, 738, 678, 643, 590, 535, 507, 492, 466, 423, 393, 390, 360, 333, 287, 282, 236, 211, 193, 166, 136, 131, 96, 76, -179]}, "positions_Å": {"the saddle": "O50 10.64 7.43 12.63; O56 8.63 5.95 13.59; O61 10.96 5.53 14.51; O70 8.86 8.56 14.01; O77 6.51 7.10 14.87; O80 6.01 4.61 14.85; O81 11.41 8.09 15.18; Al87 10.00 7.03 14.39; Al88 7.53 5.47 15.38; O89 8.79 4.18 15.40; C132 7.28 7.66 20.11; C133 7.74 7.41 18.71; O134 6.89 7.78 17.81; C135 8.95 6.77 18.48; C136 9.63 6.57 17.27; C137 11.01 6.04 17.36; O138 9.12 6.84 16.12; H139 8.11 7.82 20.79; H140 6.72 6.78 20.44; H141 6.60 8.51 20.13; H142 9.50 6.51 19.37; H143 11.30 5.86 18.39; H144 11.06 5.12 16.77; H145 11.70 6.74 16.89; H160 7.10 5.57 16.94; H161 7.04 7.28 16.97", "the surface after the step": "O50 10.62 7.42 12.63; O56 8.61 5.93 13.47; O61 10.92 5.54 14.52; O70 8.82 8.56 13.95; O77 6.50 7.12 14.82; O80 6.07 4.68 14.91; O81 11.30 8.06 15.19; Al87 9.94 7.03 14.39; Al88 7.65 5.62 15.02; O89 8.73 4.22 15.35; H160 8.83 6.69 15.77"}}], "rates": {"about": "Rates are by transition-state theory, from each named method's energies on r²SCAN+rVV10's structures, with a value for each temperature. The spread is the range of the methods' logarithms. rev-vdW-DF2 and optB88-vdW are close kin, so their agreement shows little. Gases are ideal, with their translation, rigid rotation, symmetry number and spin. Calculated vibrations are r²SCAN+rVV10's harmonic ones, of the whole molecule and of the surface's light atoms that it engages. A small imaginary one counts as real, and any under 50 cm⁻¹ is raised to that. Every site is taken to cover 0.2 nm², to match the calculated one, to ignore its neighbours and to trap each molecule that strikes it while it's empty. Desorption follows from that by detailed balance. “At once” marks a constant over kT/h, about 10¹³ s⁻¹, where this theory fails and no spread is given. A reaction's rate is how fast an unreacted site is converted for good, if that were its only reaction. A layer's group that leaves as a molecule counts as lost only once it's in the gas. The rate includes the wait for a molecule, so it can't exceed the collisions, and methods that all reach that limit may still differ on the barrier. Tunnelling, other conformers and a weakly bound molecule's free gliding are left out, so the spread isn't the whole error. These are single steps on an ideal face, and not rates of growth.", "celsius": [150, 250, 350, 450], "gas_pressure_Pa": 10, "log10_collisions_with_a_site_per_second": [5.3, 5.2, 5.2, 5.1], "the_whole_molecule": {"vibrations": "calculated", "entropy_of_adsorption_J_per_mol_K_at_250_C_and_1_bar": -88, "desorption": {"log10_rate_constant_per_second": {"r²SCAN+rVV10": ["at once", "at once", "at once", "at once"], "rev-vdW-DF2": ["at once", "at once", "at once", "at once"], "optB88-vdW": [12.6, 12.8, 12.9, 13.0], "HSE06-D3(BJ)": [12.9, "at once", "at once", 13.2], "ωB97M-V": [12.8, 13.0, 13.0, 13.1]}}, "log10_share_of_sites_taken_if_it_did_not_react": {"r²SCAN+rVV10": [-7.8, -8.0, -8.1, -8.1], "rev-vdW-DF2": [-7.9, -8.0, -8.1, -8.2], "optB88-vdW": [-7.4, -7.6, -7.8, -7.9], "HSE06-D3(BJ)": [-7.7, -7.9, -8.0, -8.0], "ωB97M-V": [-7.5, -7.7, -7.9, -8.0], "spread": [0.5, 0.4, 0.3, 0.3]}}, "reactions": [{"equation": "C₅H₇O₂* + H₂ → Hacac + H*", "vibrations": "calculated", "over_its_transition_state_from_the_bound_molecule": {"log10_prefactor_per_second_at_250_C": 11.2, "arrhenius_activation_energy_eV_at_250_C": {"r²SCAN+rVV10": 1.83, "rev-vdW-DF2": 1.81, "optB88-vdW": 1.88, "HSE06-D3(BJ)": 1.78, "ωB97M-V": 1.84}, "log10_rate_constant_per_second": {"r²SCAN+rVV10": [-10.6, -6.4, -3.6, -1.6], "rev-vdW-DF2": [-10.3, -6.2, -3.4, -1.4], "optB88-vdW": [-11.2, -6.9, -4.0, -1.9], "HSE06-D3(BJ)": [-10.1, -6.0, -3.3, -1.3], "ωB97M-V": [-10.7, -6.5, -3.7, -1.6], "spread": [1.1, 0.9, 0.7, 0.6]}}, "log10_reverse_rate_constant_per_second": {"r²SCAN+rVV10": [12.5, 12.5, 12.6, 12.6], "rev-vdW-DF2": [12.3, 12.4, 12.5, 12.5], "optB88-vdW": [12.2, 12.3, 12.4, 12.4], "HSE06-D3(BJ)": [12.7, 12.7, 12.7, 12.7], "ωB97M-V": [12.1, 12.2, 12.3, 12.3], "spread": [0.6, 0.5, 0.4, 0.4]}, "desorption_of_its_by_product": {"log10_rate_constant_per_second": {"r²SCAN+rVV10": ["at once", "at once", "at once", "at once"], "rev-vdW-DF2": ["at once", "at once", "at once", "at once"], "optB88-vdW": ["at once", "at once", "at once", "at once"], "HSE06-D3(BJ)": ["at once", "at once", "at once", "at once"], "ωB97M-V": [11.8, "at once", "at once", "at once"]}}, "log10_chance_that_a_colliding_molecule_reacts_before_it_leaves": {"r²SCAN+rVV10": [-23.6, -19.6, -16.8, -14.8], "rev-vdW-DF2": [-23.5, -19.4, -16.7, -14.7], "optB88-vdW": [-23.8, -19.7, -16.9, -14.9], "HSE06-D3(BJ)": [-23.0, -19.1, -16.4, -14.5], "ωB97M-V": [-24.0, -19.5, -16.7, -14.7], "spread": [1.0, 0.6, 0.5, 0.4]}, "log10_rate_per_site_per_second": {"r²SCAN+rVV10": [-18.4, -14.4, -11.6, -9.7], "rev-vdW-DF2": [-18.2, -14.2, -11.5, -9.6], "optB88-vdW": [-18.5, -14.5, -11.7, -9.8], "HSE06-D3(BJ)": [-17.8, -13.9, -11.2, -9.3], "ωB97M-V": [-18.7, -14.3, -11.6, -9.6], "spread": [0.9, 0.6, 0.5, 0.5]}}]}, "notes_on_the_results": {"doubts": ["The layer is crowded, in that its weakest molecule gains 0.7 eV less than a lone one in r²SCAN+rVV10. Any one molecule's loss can relieve that, so a fast loss may only thin the layer."]}, "run_times": ["r²SCAN+rVV10 relaxation, with the learned potential PET-MAD choosing the steps, 5 runs (146 to 161 atoms): 41 to 132 s each on 16 vCPUs (AMD EPYC).", "r²SCAN+rVV10 single point, with a search for lower electronic states, 8 runs (146 to 161 atoms): 49 to 76 s each on 16 vCPUs (AMD EPYC).", "r²SCAN+rVV10 relaxation of a molecule in the DFT code, with the learned potential PET-MAD choosing the steps, 2 runs (2 to 15 atoms): 13 to 32 s each on 8 vCPUs (AMD EPYC).", "r²SCAN+rVV10 single point of a molecule in the DFT code, with a search for lower electronic states, 2 runs (2 to 15 atoms): 18 to 27 s each on 8 vCPUs (AMD EPYC).", "search for the step's paths with the learned potential PET-MAD and D3(BJ) (161 atoms): 4,856 s on 32 vCPUs (AMD EPYC).", "r²SCAN+rVV10 search for saddles and their ends in the DFT code, with the learned potential PET-MAD choosing the steps (161 atoms): 983 s on 16 vCPUs (AMD EPYC).", "anneals by molecular dynamics, and relaxations with a learned potential, and not DFT (146 atoms): 55 s on one shared H100.", "rev-vdW-DF2 single point of a molecule in the DFT code, with a search for lower electronic states, 2 runs (2 to 15 atoms): 10 to 23 s each on 8 vCPUs (AMD EPYC).", "optB88-vdW single point of a molecule in the DFT code, with a search for lower electronic states, 2 runs (2 to 15 atoms): 10 to 25 s each on 8 vCPUs (AMD EPYC).", "HSE06-D3(BJ) single point of a molecule in the DFT code, with a search for lower electronic states, 2 runs (2 to 15 atoms): 9 to 32 s each on 8 vCPUs (AMD EPYC).", "ωB97M-V single point of a molecule in the DFT code, with a search for lower electronic states, 2 runs (2 to 15 atoms): 25 to 79 s each on 8 vCPUs (AMD EPYC).", "rev-vdW-DF2 single point, with a search for lower electronic states (159 atoms): 48 s on 16 vCPUs (AMD EPYC).", "optB88-vdW single point, with a search for lower electronic states (159 atoms): 60 s on 16 vCPUs (AMD EPYC).", "HSE06-D3(BJ) single point, with a search for lower electronic states (159 atoms): 16 s on one H100.", "ωB97M-V single point, with a search for lower electronic states (159 atoms): 26 s on one H200.", "rev-vdW-DF2 single points on 4 structures in the DFT code, with a search for lower electronic states (161 atoms): 213 s on 16 vCPUs (AMD EPYC).", "optB88-vdW single points on 4 structures in the DFT code, with a search for lower electronic states (161 atoms): 173 s on 16 vCPUs (AMD EPYC).", "HSE06-D3(BJ) single points on 4 structures in the DFT code, with a search for lower electronic states (161 atoms): 75 s on one H100.", "ωB97M-V single points on 4 structures in the DFT code, with a search for lower electronic states (161 atoms): 87 s on one H200.", "r²SCAN+rVV10 force constants by finite differences in the DFT code, 11 runs (146 to 161 atoms): 63 to 851 s each on 16 vCPUs (AMD EPYC).", "r²SCAN+rVV10 force constants by finite differences in the DFT code, 2 runs (2 to 15 atoms): 25 to 416 s each on 8 vCPUs (AMD EPYC)."]}